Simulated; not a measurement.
{"formula": "CsNiRuBr6", "space_group": "P312", "property": "Mössbauer parameters", "of": {"nucleus": "99Ru"}, "method": {"name": "r²SCAN+rVV10", "program": "dft", "known_error": "In our tests its isomer shifts missed 11 measured ones by 0.06 mm/s on average, of a range of 1.9."}, "notes": ["The hyperfine field rests on the calculated magnetic order, leaves out its orbital and dipolar parts, which can be as large, and isn't given as a value. In our tests on two oxides, with parallel spins, it was 0.9 and 2.9 times the measured one.", "The isomer shift is against Ru metal, from the density at the nucleus by a straight line that is fitted to the measured shifts of 11 sites. Four of those are complex ions, which we calculated in salts of our own choice. We haven't compared this nucleus's calculated couplings with measured ones.", "The gradients are those of the magnetic state, whose order, uneven filling of the orbitals or slight distortion can give a site a gradient or an asymmetry that the structure's symmetry forbids.", "The gradient at Ru depends on how its open d shell is filled, which spin–orbit coupling, left out here, can change. In our tests on four salts of Fe with nearly degenerate d orbitals, the splittings were mostly 1.6 to 3 times too large.", "The remaining notes are on the crystal's structure and ground state.", "r²SCAN+U+rVV10 can choose the wrong magnetic order, or give one to a crystal that really has none."], "caution": "The crystal's structure or ground state is in some doubt; see the notes after the results.", "structure": {"cell": {"a": 6.507, "c": 8.192}, "sites": [["Cs", "1a", 0, 0, 0], ["Ni", "1d", "1/3", "2/3", 0.5], ["Ru", "1f", "2/3", "1/3", 0.5], ["Br", "6l", 0.3652, 0.0047, 0.3243]], "relaxed_in": "r²SCAN+U+rVV10 (U = 2.4 eV on Ni)", "starting_structure": "a calculated one from the Alexandria database"}, "values": {"sites": {"Ru": {"isomer_shift_mm_per_s": -0.69, "quadrupole_coupling_mm_per_s": -1.41, "Vzz_1e21_V_per_m2": -18.2, "asymmetry": 0.38, "Vzz_axis": "at 80° to its shortest bond (to Br)", "contact_hyperfine_field_T": null}}}, "ground_state": {"method": "r²SCAN+U+rVV10", "program": "dft", "energy_above_hull_meV_per_atom": 70, "magnetic_order": "antiferromagnetic"}, "notes_on_the_results": {"notes": ["The parameters are for atoms at rest. Velocities are for the γ ray of 89.4 keV. They are calculated without the U, on the structure and in the magnetic order that r²SCAN+U+rVV10 gave. The coupling is eQVzz, for the excited level's tabulated quadrupole moment Q of +231 mb (Stone, IAEA, INDC(NDS)-0833, 2021).", "At Ru the calculation gives a contact hyperfine field of size 18.5 T.", "By Löwdin's projections, Ru's d orbitals hold 6.93 electrons, and dxy + dx²−y² − (dxz + dyz)/2 − dz² is −0.59, with z along the axis of Vzz. These counts move charge from anions to cations, so they compare only between sites with like neighbours, and to about 0.03 electron. A positive imbalance makes Vzz more positive, but uneven p orbitals, which aren't counted, often outweigh it.", "The remaining notes are on the crystal's structure and ground state.", "In its magnetic order, a distortion strains the crystal by up to 0.4% and shifts atoms by up to 0.03 Å, which is averaged out in the structure that is given.", "The crystal has moments on Ru, which has no U, and in our tests on such compounds the gap in r²SCAN+U+rVV10 was typically a third of HSE06's.", "The ground state leaves out spin–orbit coupling, which is strong on Ru, and can change or remove the moments, and with them the order and any gap."]}, "run_times": {"this_property": ["r²SCAN+rVV10 single point, 2 runs (18 atoms, spin-polarised): 23 s (24 k-points) and 44 s (72 k-points) on 16 vCPUs (Intel Xeon).", "r²SCAN+rVV10 single point with electric field gradients (18 atoms, 72 k-points, spin-polarised): 1.9 min on 16 vCPUs (Intel Xeon).", "r²SCAN+rVV10 single point (18 atoms, 72 k-points, spin-polarised): 2.4 min on 16 vCPUs (Intel Xeon).", "Together these used 87 vCPU-minutes."]}}